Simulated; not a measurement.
{"formula": "C7H3Br2N", "space_group": "C2/m", "property": "relaxed structure and formation energy", "method": {"name": "r²SCAN+rVV10", "program": "dft", "known_error": "On molecular and organic crystals with hydrogen in our tests, none with a Hubbard U, it put 14 formation energies 0.1 eV per atom below their measured enthalpies, and made volumes 5% too small, on average. Its competing phases and elements may have used any of our builds. Put on one zero, their energies agreed within 0.13 meV per atom in nine of ten, but about one magnetic run in fifty ended in another state."}, "notes": ["The hull is built from a list of measured and predicted phases of these elements, in the same method. Most of those were relaxed by a learned potential and then loosely by DFT, which in a few left the potential's cell as it was.", "The formation energy leaves out zero-point energy, which matters with so much hydrogen.", "The cohesive energy is relative to free atoms, and not to free molecules.", "An organic compound can lie far above the hull and still keep, since its bonds change only over high barriers.", "The groups are judged by their atoms' distances, and leave out bonds to metals.", "A label such as C1 counts that element's sites, in the structure's order.", "The formation energy is relative to graphite, H₂ molecules, N₂ molecules and solid Br₂.", "Our list of phases has no other structure of this formula, so none was compared.", "In a crystal of molecules, the gap in r²SCAN+rVV10 was typically 35 to 45% narrower than by G₀W₀ in our tests."], "values": {"formation_energy_eV_per_atom": 0.146, "energy_above_hull_meV_per_atom": 361, "cohesive_energy_eV_per_atom": 5.14, "band_gap_eV": 3.36, "gap_is_direct": false, "least_direct_gap_eV": 3.41, "density_g_per_cm3": 2.39, "volume_Å3_per_atom": 13.96, "magnetic_order": "none", "covalent_groups_of_non_metals_per_formula_unit": {"C7H3Br2N": 1}, "dimensions_of_bonding": 0, "is_polar": false, "nearest_neighbours_Å": {"C–H": 1.08, "C–N": 1.16, "C–C": 1.38, "C–Br": 1.89}, "neighbours": {"C1, C6, C7 and C9": "1 H at 1.08 Å and 2 C at 1.38 to 1.39 Å (C–C–C 119 to 121°)", "C2 and C5": "3 C at 1.40 to 1.42 Å", "C3 and C4": "1 N at 1.16 Å and 1 C at 1.42 Å (N–C–C 179 to 180°)", "C8 and C10": "2 C at 1.38 to 1.40 Å (121° apart) and 1 Br at 1.89 Å", "H1, H2, H3 and H4": "1 C at 1.08 Å", "N1 and N2": "1 C at 1.16 Å", "Br1 and Br2": "1 C at 1.89 Å"}, "lowest_mixture_of_other_formulas": [{"formula": "C", "share_of_atoms": 0.538}, {"formula": "NH4Br3", "space_group": "Pnma", "share_of_atoms": 0.385, "formation_energy_eV_per_atom": -0.467, "structure_is_by_analogy": true}, {"formula": "NH4Br", "space_group": "P-43m", "share_of_atoms": 0.058, "formation_energy_eV_per_atom": -0.6, "structure_is_from": "the Materials Project"}, {"formula": "N2", "space_group": "P4_2/mnm", "share_of_atoms": 0.019, "formation_energy_eV_per_atom": -0.047, "structure_is_from": "the Materials Project"}], "energy_above_that_mixture_meV_per_atom": 361}, "structure": {"cell": {"a": 18.125, "b": 21.079, "c": 3.878, "beta": 101.48}, "sites": [["C", "4g", 0, 0.1122, 0], ["C", "4g", 0, 0.2447, 0], ["C", "4g", 0, 0.312, 0], ["C", "4i", 0.183, 0, 0.5837], ["C", "4i", 0.254, 0, 0.4824], ["C", "4i", 0.3938, 0, 0.2843], ["C", "8j", 0.0604, 0.1446, 0.9115], ["C", "8j", 0.06, 0.2103, 0.9124], ["C", "8j", 0.1402, 0.4425, 0.6656], ["C", "8j", 0.2095, 0.4429, 0.5672], ["H", "4g", 0, 0.0608, 0], ["H", "4i", 0.4478, 0, 0.2043], ["H", "8j", 0.1068, 0.1188, 0.8405], ["H", "8j", 0.1127, 0.3981, 0.7024], ["N", "4g", 0, 0.367, 0], ["N", "4i", 0.1253, 0, 0.669], ["Br", "8j", 0.1413, 0.256, 0.7959], ["Br", "8j", 0.2434, 0.1339, 0.514]], "relaxed_in": "r²SCAN+rVV10", "before_relaxation": {"source": "a measured one from the Crystallography Open Database", "space_group": "C2/m", "cell": {"a": 18.227, "b": 21.349, "c": 3.966, "beta": 101.45}, "sites": [["C", "4g", 0, 0.1126, 0], ["C", "4g", 0, 0.2433, 0], ["C", "4g", 0, 0.3099, 0], ["C", "4i", 0.1857, 0, 0.5918], ["C", "4i", 0.2566, 0, 0.4871], ["C", "4i", 0.3936, 0, 0.2856], ["C", "8j", 0.0599, 0.1441, 0.9157], ["C", "8j", 0.0598, 0.2096, 0.9136], ["C", "8j", 0.1384, 0.4438, 0.6614], ["C", "8j", 0.2077, 0.444, 0.5634], ["H", "4g", 0, 0.0681, 0], ["H", "4i", 0.4398, 0, 0.2091], ["H", "8j", 0.1008, 0.1216, 0.8598], ["H", "8j", 0.114, 0.4055, 0.6908], ["N", "4g", 0, 0.3638, 0], ["N", "4i", 0.1297, 0, 0.6772], ["Br", "8j", 0.1406, 0.2542, 0.8017], ["Br", "8j", 0.246, 0.1324, 0.5158]]}}, "measured": ["Measured at 174 K: a = 18.227 Å, b = 21.349 Å, c = 3.966 Å and β = 101.45° (Britton et al., Acta Crystallographica B, 2000; COD 2102126). The relaxed volume is 4.0% smaller. In the measured cell, the relaxed fractional coordinates put every atom but H within 0.08 Å of its measured place, and every H within 0.17 Å. A measured place of H is often rough, above all where it was found with X-rays, which hardly see H and put it too near the atom that it is bonded to."], "notes_on_the_results": {"notes": ["DFT reaches this structure both by itself and after a learned potential has taken the relaxation's first steps. No distortion of lower symmetry was looked for, except any that an order of spins or orbitals brings, so the crystal may be unstable against one.", "The strongest bonds, judged by their lengths, form separate C₇H₃NBr₂ groups, and the shortest contact between those is H–H at 2.57 Å. Between atoms other than H it is C–N at 3.46 Å.", "No moments survive from a start with parallel spins.", "The band gap is indirect, from the zone-boundary point k = (0, 1, 0) to the zone-boundary point k = (1, 0, −0.5). The least direct gap lies at the zone-boundary point k = (0, 1, 0). Here k is in the reciprocal axes of the conventional cell."]}, "run_times": {"relaxation_and_ground_state": ["The learned potential PET-MAD, first guess at the structure, which DFT may not use (52 atoms): 18 s on 4 vCPUs (Intel Xeon).", "r²SCAN+rVV10 single point, 2 runs (52 atoms, spin-polarised): 12 s (16 k-points) and 13 s (20 k-points) on 16 vCPUs (AMD EPYC).", "r²SCAN+rVV10 relaxation, 4 runs (52 atoms): from 12 s (20 k-points, 2 steps) to 25 s (16 k-points, 11 steps) on 16 vCPUs (AMD EPYC), summing to 68 s.", "r²SCAN+rVV10 single point with band energies, 3 runs (52 atoms, 20 k-points): from 10 s (bands at 15 k-points) to 19 s (bands at 42 k-points) on 16 vCPUs (AMD EPYC), summing to 42 s.", "Together these used 37 vCPU-minutes."]}}